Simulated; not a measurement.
{"formula": "Sr2AgZnF8", "space_group": "P-1", "property": "infrared spectrum", "method": {"name": "r²SCAN, from the harmonic vibrations at Γ and the Born charges, with those charges from Berry phases, and with the electronic permittivity in HSE06", "program": "dft", "known_error": "In our tests of r²SCAN on 200 measured infrared and Raman lines of 41 crystals, half of the frequencies were within 1.6% and nine in ten within 7%, soft ones worst, but no intensity was compared with a measurement; none of those tests was on a magnet."}, "notes": ["In our tests HSE06's electronic permittivity was 5% below the measured one in MnO, and 7 to 25% below PBEsol+U's in four oxides.", "By symmetry, the optical modes are 15Ag, seen in Raman spectra alone; and 18Au, seen in infrared spectra alone.", "Only a few kinds of bond are examined in naming a mode's motion, so it may also stretch others.", "The lines are at their harmonic, transverse frequencies, and a negative one is imaginary. Stability away from Γ wasn't calculated. Intensities are areas, averaged over directions and for a mole of the formula as it's written. A relative one has the largest as 100, and is null where symmetry forbids the line. Only the main shares of the kinetic energy are given.", "The remaining notes are on the crystal's structure and ground state.", "r²SCAN can choose the wrong magnetic order, or give one to a crystal that really has none."], "caution": "Some of these results are doubtful; see the notes after them.", "structure": {"cell": {"a": 4.097, "b": 5.474, "c": 8.124, "alpha": 82.49, "beta": 88.67, "gamma": 82.14}, "sites": [["Ag", "1a", 0, 0, 0], ["Sr", "2i", 0.4995, 0.4957, 0.2561], ["Zn", "1b", 0, 0, 0.5], ["F", "2i", 0.0534, 0.2351, 0.3015], ["F", "2i", 0.0553, 0.2362, 0.7769], ["F", "2i", 0.4086, 0.7732, 0.4719], ["F", "2i", 0.4328, 0.7561, 0.9762]], "relaxed_in": "r²SCAN", "starting_structure": "a calculated one from the Alexandria database"}, "values": {"infrared_active_lines": 18, "strongest_line_cm-1": null, "as_calculated_for_the_unstable_structure": {"strongest_line_cm-1": 370, "its_intensity_km_per_mol": 425, "total_intensity_km_per_mol": 2482, "highest_polar_longitudinal_frequency_cm-1": 500, "lines": [{"frequency_cm-1": -51, "symmetry": "Au", "relative_intensity": 12, "raman_active": false, "kinetic_energy": "Zn 67%, F 22%"}, {"frequency_cm-1": 75, "symmetry": "Ag", "relative_intensity": null, "raman_active": true, "kinetic_energy": "Sr 60%, F 40%"}, {"frequency_cm-1": 86, "symmetry": "Au", "relative_intensity": 6, "raman_active": false, "kinetic_energy": "Ag 69%, Sr 16%"}, {"frequency_cm-1": 100, "symmetry": "Ag", "relative_intensity": null, "raman_active": true, "kinetic_energy": "Sr 66%, F 34%"}, {"frequency_cm-1": 102, "symmetry": "Au", "relative_intensity": 5, "raman_active": false, "kinetic_energy": "Ag 35%, Zn 33%, F 24%"}, {"frequency_cm-1": 119, "symmetry": "Au", "relative_intensity": 17, "raman_active": false, "kinetic_energy": "F 79%"}, {"frequency_cm-1": 129, "symmetry": "Au", "relative_intensity": 4, "raman_active": false, "kinetic_energy": "F 46%, Ag 34%"}, {"frequency_cm-1": 141, "symmetry": "Au", "relative_intensity": 1, "raman_active": false, "kinetic_energy": "Sr 37%, Zn 32%, F 20%"}, {"frequency_cm-1": 148, "symmetry": "Ag", "relative_intensity": null, "raman_active": true, "kinetic_energy": "Sr 67%, F 33%"}, {"frequency_cm-1": 158, "symmetry": "Au", "relative_intensity": 10, "raman_active": false, "kinetic_energy": "F 80%"}, {"frequency_cm-1": 160, "symmetry": "Ag", "relative_intensity": null, "raman_active": true, "kinetic_energy": "F 93%"}, {"frequency_cm-1": 169, "symmetry": "Au", "relative_intensity": 52, "raman_active": false, "kinetic_energy": "F 53%, Sr 27%, Zn 19%"}, {"frequency_cm-1": 173, "symmetry": "Ag", "relative_intensity": null, "raman_active": true, "kinetic_energy": "F 67%, Sr 33%"}, {"frequency_cm-1": 194, "symmetry": "Ag", "relative_intensity": null, "raman_active": true, "kinetic_energy": "F 95%"}, {"frequency_cm-1": 203, "symmetry": "Au", "relative_intensity": 85, "raman_active": false, "kinetic_energy": "Sr 58%, F 32%"}, {"frequency_cm-1": 219, "symmetry": "Ag", "relative_intensity": null, "raman_active": true, "kinetic_energy": "F 72%, Sr 28%"}, {"frequency_cm-1": 243, "symmetry": "Ag", "relative_intensity": null, "raman_active": true, "kinetic_energy": "F 82%, Sr 18%"}, {"frequency_cm-1": 248, "symmetry": "Au", "relative_intensity": 2, "raman_active": false, "kinetic_energy": "F 85%"}, {"frequency_cm-1": 259, "symmetry": "Au", "relative_intensity": 11, "raman_active": false, "kinetic_energy": "F 96%"}, {"frequency_cm-1": 262, "symmetry": "Ag", "relative_intensity": null, "raman_active": true, "kinetic_energy": "F 93%"}, {"frequency_cm-1": 270, "symmetry": "Ag", "relative_intensity": null, "raman_active": true, "kinetic_energy": "F 97%"}, {"frequency_cm-1": 274, "symmetry": "Au", "relative_intensity": 85, "raman_active": false, "kinetic_energy": "F 72%, Zn 15%"}, {"frequency_cm-1": 279, "symmetry": "Au", "relative_intensity": 52, "raman_active": false, "kinetic_energy": "F 88%"}, {"frequency_cm-1": 294, "symmetry": "Ag", "relative_intensity": null, "raman_active": true, "kinetic_energy": "F 99%"}, {"frequency_cm-1": 300, "symmetry": "Ag", "relative_intensity": null, "raman_active": true, "kinetic_energy": "F 97%"}, {"frequency_cm-1": 314, "symmetry": "Au", "relative_intensity": 20, "raman_active": false, "kinetic_energy": "F 91%"}, {"frequency_cm-1": 331, "symmetry": "Ag", "relative_intensity": null, "raman_active": true, "kinetic_energy": "F 99%", "motion": "stretches Ag–F"}, {"frequency_cm-1": 370, "symmetry": "Au", "relative_intensity": 100, "raman_active": false, "kinetic_energy": "F 78%", "motion": "stretches Zn–F"}, {"frequency_cm-1": 402, "symmetry": "Au", "relative_intensity": 54, "raman_active": false, "kinetic_energy": "F 77%, Ag 23%", "motion": "stretches Ag–F"}, {"frequency_cm-1": 416, "symmetry": "Au", "relative_intensity": 48, "raman_active": false, "kinetic_energy": "F 79%", "motion": "stretches Zn–F and Ag–F"}, {"frequency_cm-1": 424, "symmetry": "Ag", "relative_intensity": null, "raman_active": true, "kinetic_energy": "F 98%", "motion": "stretches Ag–F"}, {"frequency_cm-1": 442, "symmetry": "Au", "relative_intensity": 20, "raman_active": false, "kinetic_energy": "F 75%, Zn 21%", "motion": "stretches Zn–F"}, {"frequency_cm-1": 446, "symmetry": "Ag", "relative_intensity": null, "raman_active": true, "kinetic_energy": "F 99%", "motion": "stretches Zn–F"}]}}, "ground_state": {"method": "r²SCAN", "program": "dft", "energy_above_hull_meV_per_atom": 61, "magnetic_order": "ferromagnetic", "kind_of_order_is_decided_in_this_method": false}, "notes_on_the_results": {"notes": ["The second strongest line, at 274 cm⁻¹, is 85% as strong as the strongest, so a small error could make them change places. No line or strength counts as a value, since the structure is unstable.", "The Born charges, as means over directions and each element's atoms, are 1.98 for Ag, 2.50 for Sr, 2.20 for Zn and −1.15 for F. A line's dipole needn't follow from the mean Born charges, since their principal values run from 1.28 to 2.51 for Ag, from 1.67 to 2.56 for Zn and from −1.63 to −0.78 for F.", "An imaginary frequency means that in r²SCAN the crystal would distort along that vibration. Moving the atoms along the vibration at 51i cm⁻¹ would lower the space group to P1.", "The remaining notes are on the crystal's structure and ground state.", "The magnetic order is undecided, since the lowest states are too close to rank with confidence.", "The gap depends on the order: in r²SCAN and on the same k-points, another state, with opposed spins and no net moment, has a gap that is 0.08 eV wider.", "Without a U, the gap in r²SCAN of a compound with moments on an open d shell can be several times too narrow."]}, "run_times": {"this_property": ["r²SCAN finite-difference Γ-point phonons with their ground state (12 atoms, 100 k-points, spin-polarised): 3.9 min on 16 vCPUs (Intel Xeon).", "r²SCAN single point with Berry-phase polarisation, 37 runs (12 atoms, 168 k-points, spin-polarised): 17 to 81 s each on 16 vCPUs (Intel Xeon), summing to 16 min.", "HSE06 single point (12 atoms, 30 k-points, spin-polarised): 34 s on 16 vCPUs (Intel Xeon).", "HSE06 DFPT permittivity and Born charges with their ground state (12 atoms, 30 k-points, further k-points of its own for the field's response, spin-polarised): 5.3 min on 16 vCPUs (Intel Xeon).", "Together these used 7.0 vCPU-hours."]}}